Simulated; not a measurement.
{"formula": "Na2ZrSe3", "space_group": "C2/m", "property": "Seebeck coefficient against doping and temperature", "of": {"carriers": "holes"}, "method": {"name": "Boltzmann equation at a constant relaxation time, on HSE06's bands with spin–orbit coupling, as our own script fitted them to its levels and r²SCAN's", "program": "The DFT code and BoltzTraP2 26.3.1", "known_error": "In our only tests with gaps over 1 eV in r²SCAN, on three oxides and TiCoSb, whose gaps reach 2.2 eV, it fell short of all 14 measured coefficients, typically by a third."}, "notes": ["BoltzTraP2 interpolated the bands from 260 k-points that symmetry leaves distinct, and misses further points near the edges by about 2 meV.", "Each mass is that of one parabolic band with as many holes and the same conductivity or Seebeck coefficient.", "The values without an axis are for grains of all orientations side by side. In so low a symmetry the axes are the conductivity's principal ones, which are found anew at each doping and temperature.", "While one sign of carrier conducts, the coefficient depends on how the relaxation time changes with energy, and not on its length. The second set of values has scattering in proportion to the density of states, which in doped crystals missed measurements by more, nearly always falling short, and sometimes had the wrong sign.", "Doping only moves the Fermi level in the static crystal's bands, which is crude at 10²¹ per cm³. Phonon drag and polarons are left out, and whether the crystal can be so doped or so heated isn't calculated.", "The remaining notes are on the crystal's structure and ground state.", "The gap in r²SCAN is typically 20 to 30% too narrow, by our tests."], "structure": {"cell": {"a": 6.955, "b": 12.061, "c": 7.247, "beta": 108.88}, "sites": [["Na", "2a", 0, 0, 0], ["Na", "2d", 0, 0.5, 0.5], ["Na", "4g", 0, 0.3425, 0], ["Zr", "4h", 0, 0.1686, 0.5], ["Se", "4i", 0.2157, 0, 0.7238], ["Se", "8j", 0.244, 0.1801, 0.2747]], "relaxed_in": "r²SCAN", "starting_structure": "a measured one from the Crystallography Open Database"}, "values": {"net_doping_per_cm3": [1e+18, 1e+19, 1e+20, 1e+21], "seebeck_coefficient_microvolt_per_K": {"300 K": [458, 266, 115, 46], "600 K": [582, 386, 207, 90], "900 K": [661, 464, 274, 126]}, "seebeck_coefficient_with_scattering_by_density_of_states_microvolt_per_K": {"300 K": [381, 191, 45, 2], "600 K": [488, 292, 114, 14], "900 K": [558, 361, 173, 38]}, "seebeck_coefficient_by_axis_microvolt_per_K": {"best conducting": {"300 K": [457, 265, 112, 44], "600 K": [575, 379, 199, 86], "900 K": [652, 455, 266, 120]}, "second": {"300 K": [456, 265, 112, 36], "600 K": [575, 379, 199, 84], "900 K": [653, 455, 266, 123]}, "third": {"300 K": [475, 286, 159, 72], "600 K": [658, 463, 284, 117], "900 K": [728, 531, 336, 148]}}, "conductivity_over_relaxation_time_1e18_per_ohm_m_s": {"300 K": [0.047, 0.46, 3.7, 21], "600 K": [0.034, 0.34, 3.1, 20], "900 K": [0.027, 0.26, 2.5, 18]}, "conductivity_over_relaxation_time_by_axis_1e18_per_ohm_m_s": {"best conducting": {"300 K": [0.074, 0.72, 5.8, 29], "600 K": [0.053, 0.52, 4.6, 28], "900 K": [0.039, 0.39, 3.6, 25]}, "second": {"300 K": [0.06, 0.59, 4.7, 23], "600 K": [0.043, 0.42, 3.7, 22], "900 K": [0.032, 0.32, 2.9, 20]}, "third": {"300 K": [0.0074, 0.072, 0.66, 12], "600 K": [0.008, 0.08, 0.83, 11], "900 K": [0.0087, 0.087, 0.89, 9.4]}}, "fermi_level_below_the_valence_band_top_eV": {"300 K": [-0.07, -0.01, 0.08, 0.26], "600 K": [-0.22, -0.1, 0.04, 0.24], "900 K": [-0.39, -0.21, -0.03, 0.21]}, "conductivity_mass_in_electron_masses": {"300 K": [0.6, 0.61, 0.75, 1.3], "600 K": [0.82, 0.83, 0.92, 1.4], "900 K": [1.1, 1.1, 1.1, 1.5]}, "seebeck_mass_in_electron_masses": {"300 K": [0.76, 0.77, 0.92, 1.6], "600 K": [0.99, 1.0, 1.1, 1.6], "900 K": [1.2, 1.2, 1.3, 1.6]}, "highest_power_factor_over_relaxation_time_1e10_W_per_m_K2_s": {"300 K": 5.0, "600 K": 16, "900 K": 29}, "doping_at_that_power_factor_per_cm3": {"300 K": 1e+20, "600 K": 9e+20, "900 K": 9e+20}, "seebeck_coefficient_at_that_power_factor_microvolt_per_K": {"300 K": 105, "600 K": 96, "900 K": 134}, "with_a_coefficient_of_at_least_100_microvolt_per_K": {"highest_power_factor_over_relaxation_time_1e10_W_per_m_K2_s": {"600 K": 16}, "doping_at_that_power_factor_per_cm3": {"600 K": 7e+20}, "seebeck_coefficient_at_that_power_factor_microvolt_per_K": {"600 K": 101}}, "gap_of_these_bands_eV": 1.99}, "ground_state": {"method": "r²SCAN", "program": "dft", "energy_above_hull_meV_per_atom": 0, "magnetic_order": "none"}, "notes_on_the_results": {"notes": ["The bands are r²SCAN's, corrected by a fit to HSE06's own levels at 38 k-points. Near the edges the fit misses a point that is left out of it by about 1 meV, on average.", "The bands have a gap of 1.99 eV, against a gap of 1.58 eV in r²SCAN with spin–orbit coupling.", "Within 0.3 eV of their top, the valence bands have maxima at Γ (one valley) and at Γ (one valley, 0.14 eV lower).", "The highest power factor is sought among the dopings of 10¹⁷ to 10²¹ per cm³ that give the coefficient the carriers' own sign, and leave the Fermi level within 0.5 eV of the gap. At 600 K its coefficient is under 100 μV/K in size, so the carriers' own conduction of heat would leave a poor thermoelectric."]}, "run_times": {"this_property": ["r²SCAN+SOC single point with band energies, 7 runs (12 atoms, 36 k-points): from 14 s (bands at 8 k-points) to 36 s (bands at 65 k-points) on 16 vCPUs (AMD EPYC), summing to 2.9 min.", "Gaussian-process model of a hybrid's correction to the bands, 3 runs: 1 to 2 s each on 4 vCPUs (AMD EPYC), summing to 5 s.", "HSE06+SOC single point with band energies, 3 runs (12 atoms, 18 k-points, light settings): from 63 s (bands at 9 k-points) to 67 s (bands at 12 k-points) on 32 vCPUs (AMD EPYC), summing to 3.2 min.", "BoltzTraP2, band interpolation and Boltzmann transport (12 atoms, 10 bands, 260 irreducible k-points): 6 s on 4 vCPUs (AMD EPYC).", "BoltzTraP2, band interpolation and search for valleys (12 atoms, 10 bands, 260 irreducible k-points): 3 s on 4 vCPUs (AMD EPYC).", "Together these used 2.5 vCPU-hours."]}}